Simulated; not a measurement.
{"formula": "LiCe5Te8", "space_group": "C2", "property": "electric field gradients and quadrupole couplings", "method": {"name": "r²SCAN+rVV10", "program": "dft", "known_error": "In our tests on 74 crystals, none a known magnet or with a U, 83 quadrupole couplings lay typically 10% from the measured ones, but small ones can be far off, and in four salts with nearly degenerate d orbitals Fe's Mössbauer splittings were mostly 1.6 to 3 times too large."}, "notes": ["The gradients are for atoms at rest. Vzz is the tensor's principal value of largest size. A coupling is the size of eQVzz/h, for the isotope's tabulated quadrupole moment Q (Stone, IAEA, INDC(NDS)-0833, 2021). A site's number counts its element's sites in the structure's order.", "Spin–orbit coupling is left out, which can move the gradients at and beside Ce and Te. In our tests it moved some heavy elements' by next to nothing, and Bi's in Bi₂Se₃ by over half.", "The gradients are those of the magnetic state, whose order, uneven filling of the orbitals or slight distortion can give a site a gradient or an asymmetry that the structure's symmetry forbids. Where it makes a site's atoms differ, the largest is given. An NQR line leaves out the hyperfine field of that order, which would split it.", "The remaining notes are on the crystal's structure and ground state.", "r²SCAN leaves the 4f electron of trivalent Ce at the Fermi level, which can make an insulator a metal. A partly filled 4f shell has several states in r²SCAN, and a calculation can end in one that is up to 0.1 eV per atom above the lowest.", "r²SCAN+rVV10 can choose the wrong magnetic order, or give one to a crystal that really has none."], "caution": "Some of these results are doubtful; see the notes after them.", "structure": {"cell": {"a": 13.422, "b": 9.674, "c": 9.497, "beta": 134.95}, "sites": [["Li", "2a", 0, 0, 0], ["Ce", "2b", 0, 0.7949, 0.5], ["Ce", "4c", 0.1244, 0.4133, 0.8722], ["Ce", "4c", 0.2449, 0.1727, 0.6185], ["Te", "4c", 0.0725, 0.089, 0.7561], ["Te", "4c", 0.0752, 0.7331, 0.8963], ["Te", "4c", 0.1793, 0.3553, 0.2557], ["Te", "4c", 0.1835, 0.4978, 0.613]], "relaxed_in": "r²SCAN+rVV10", "starting_structure": "a calculated one from the Alexandria database"}, "values": {"sites": {"Li": {"Vzz_1e21_V_per_m2": 0.056, "asymmetry": 0.62, "Vzz_axis": "along b", "isotope": "7Li", "quadrupole_coupling_size_MHz": 0.054, "highest_NQR_line_MHz": 0.029}, "Ce1": {"Vzz_1e21_V_per_m2": null}, "Ce2": {"Vzz_1e21_V_per_m2": null}, "Ce3": {"Vzz_1e21_V_per_m2": null}, "Te1": {"Vzz_1e21_V_per_m2": -5.1, "asymmetry": 0.82}, "Te2": {"Vzz_1e21_V_per_m2": -4.35, "asymmetry": 0.16}, "Te3": {"Vzz_1e21_V_per_m2": -5.75, "asymmetry": 0.22}, "Te4": {"Vzz_1e21_V_per_m2": -5.0, "asymmetry": 0.83}}}, "ground_state": {"method": "r²SCAN+rVV10", "program": "dft", "energy_above_hull_meV_per_atom": 9, "magnetic_order": "ferrimagnetic"}, "notes_on_the_results": {"notes": ["In 10²¹ V/m², Vzz comes out as +4.79 (asymmetry 0.03) at Ce1, +5.49 (asymmetry 0.06) at Ce2 and +5.85 (asymmetry 0.27) at Ce3. That isn't given as a value, since the f shell may be partly filled, and this calculation can't be relied on for which of its orbitals are filled.", "Where the asymmetry is near 1, Vzz's sign and axis say little.", "The remaining notes are on the crystal's structure and ground state.", "The crystal's relaxation began in space group I-4 with 14 atoms in the primitive cell, and didn't keep that symmetry.", "Beside the open 4f shell of trivalent Ce, the gap in r²SCAN+rVV10 usually opens at the 4f levels, and one of this size was typically a third of HSE06's in our tests."]}, "run_times": {"this_property": ["r²SCAN+rVV10 single point with electric field gradients (14 atoms, 96 k-points, spin-polarised): 23 min on 16 vCPUs (Intel Xeon)."]}}